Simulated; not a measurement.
{"material": "P-6m2 MoP(10-10) on Cmcm NbB(010)", "family": "joints between two conductors", "design": {"substrate": "NbB", "film": "MoP", "fit": 1}, "method": "One abrupt interface between two stoichiometric slabs in vacuum, at 0 K, with the film strained to the substrate. Indices are on the axes of each space group's standard setting. Each crystal was relaxed beforehand in r²SCAN+rVV10 in VASP. The learned potential PET-MAD ranked its faces and endings, and with D3 chose the arrangement, and but for magnetic metals and some other magnets set the film's thinning and inner displacements and each slab's far face, which DFT holds as they are. r²SCAN+rVV10 in our DFT code (PAW, 480 eV, dipole correction) relaxed up to 6 Å on each side of the interface, and the same atoms of each slab alone, for up to three pairs of endings. The values are those of the pair with the highest work of separation less the cost of its two cuts, which is the potential's less what the bare slabs gain in DFT.", "check_against_measurements": {"summary": "The works were compared with published values for 30 pairs. The 6 pairs of solid elements, whose values rest on estimated surface energies, were 0.27 J/m² off (root mean square), but the 24 of a metal on a carbide, nitride or boride, mostly measured as liquid drops and then raised by 28% (the median by which the solid metals' calculated surface energies exceed their liquids' measured surface tensions), were 1.3 J/m² too high on average, and their differences hardly beat predicting none (1.15 against 1.26 J/m²). The work functions of 41 faces, nearly all of elements, were 0.31 eV off, and 0.11 eV too low on average. Works between other compounds, and the distance, are unchecked. About a fifth of the library was added after this comparison: most of its magnets, ordered alloys and semimetals, every crystal of over 24 atoms, and those with Pr, Nd or a noble gas.", "properties": {"work of separation": {"bar": "missed, with an error in a change of 1.18 J/m², against a bar of 0.45 and 1.44 for predicting no change", "least_change_taken_as_resolved": "1.45 J/m²"}, "contact potential": {"bar": "missed, with an error in a change of 0.41 eV, against a bar of 0.30 and 0.82 for predicting no change", "least_change_taken_as_resolved": "0.45 eV"}}}, "warnings": ["Nothing tests how far the two crystals would react in time, or whether this interface could be grown. Other faces, endings or oxygen contents can give very different values."], "substrate": {"formula": "NbB", "space_group": "Cmcm", "lattice_lengths_A": [3.292, 8.725, 3.164], "face": "(010)", "cells_in_the_ending": 1, "outer_planes_before_relaxing": "Nb, B at 0.8 Å, B at 1.8 Å, Nb at 2.5 Å", "on_the_relaxed_bare_face": "each element's outermost atom lies at a depth of 0.0 Å for Nb and 0.8 Å for B", "bare_work_function_eV": 4.08}, "film": {"formula": "MoP", "space_group": "P-6m2", "lattice_lengths_A": [3.229, 3.229, 3.18], "face": "(10-10)", "cells_in_the_ending": 1, "outer_planes_before_relaxing": "P, Mo at 0.9 Å, P at 2.8 Å", "on_the_relaxed_bare_face": "each element's outermost atom lies at a depth of 0.0 Å for P and 1.0 Å for Mo", "note": "The lattice lengths are the unstrained crystal's, and the bare levels the strained film's.", "bare_work_function_eV": 5.44}, "fit": "1 cell of MoP(10-10) on 1 of NbB(010), with [0001] along [001], in 10.4 Å² and 22 atoms; the film is strained by +1.9% and −0.5% in the plane and −0.2% along its normal", "values": {"work_of_separation_J_per_m2": 5.53, "shortest_distance_across_A": 2.5, "contact_potential_eV": 1.37}, "standard_errors": {}, "definitions": {"work_of_separation_J_per_m2": "The energy to part the interface into two relaxed slabs, with the film still strained.", "shortest_distance_across_A": "The shortest distance between an atom of the substrate and one of the film.", "contact_potential_eV": "The film's work function less the substrate's, on the bare faces that join."}, "search": ["the learned potential PET-MAD, with D3's dispersion, relaxed 32 placings, and has a work of separation of 5.52 J/m² for this one", "NbB ends, before relaxing and in one cell of its face, in Nb, B at 0.8 Å, B at 1.8 Å, Nb at 2.5 Å", "MoP ends, before relaxing and in one cell of its face, in P, Mo at 0.9 Å, P at 2.8 Å"], "other_endings": [], "bonding": "shortest distance across 2.50 Å (P–Nb, the film's atom first); contacts within 1.17 times their covalent radii and 0.7 Å of both atoms' shortest: P–Nb 19.2 per nm² at 2.50 Å", "structure": {"cell_A": [[3.164, 0.0, 0.0], [0.0, 3.292, 0.0], [0.0, 0.0, 38.4]], "symbols": "Nb B B Nb Nb B B Nb Nb B B Nb Mo P Mo P Mo P Mo P Mo P", "substrate_atoms": 12, "positions_from_the_learned_potential_A": [[0.79, 3.29, 6.68], [2.37, 1.64, 7.42], [0.79, 1.64, 8.4], [2.37, 3.29, 9.16], [0.79, 1.65, 10.98], [2.37, 3.29, 11.73], [0.79, 0.0, 12.76], [2.37, 1.65, 13.51], [0.79, 0.0, 15.33], [2.37, 1.65, 16.1], [0.79, 1.65, 17.02], [2.37, 0.0, 17.94], [2.38, 1.65, 31.72], [0.79, 0.0, 31.04], [2.38, 0.01, 29.13], [0.79, 1.66, 28.22], [2.38, 1.66, 26.35], [0.79, 0.01, 25.43], [2.38, 0.01, 23.57], [0.79, 1.65, 22.66], [2.38, 1.65, 20.8], [0.79, 0.0, 19.87]], "relaxed_positions_A": [[0.79, 3.29, 6.68], [2.37, 1.64, 7.42], [0.79, 1.64, 8.4], [2.37, 3.29, 9.16], [0.79, 1.65, 10.98], [2.37, 3.29, 11.73], [0.79, 0.0, 12.76], [2.37, 1.65, 13.5], [0.79, 0.0, 15.35], [2.37, 1.65, 16.12], [0.79, 1.65, 17.05], [2.37, 0.0, 17.95], [2.37, 1.65, 31.76], [0.79, 0.0, 31.08], [2.37, 0.0, 29.17], [0.79, 1.65, 28.26], [2.38, 1.65, 26.39], [0.79, 0.0, 25.46], [2.37, 0.0, 23.61], [0.79, 1.65, 22.69], [2.37, 1.65, 20.82], [0.79, 0.0, 19.89]], "largest_force_eV_per_A": 0.035}, "run_times": ["structure search with the learned potential PET-MAD and D3 (22 atoms): 60 s on 16 vCPUs (AMD EPYC).", "r²SCAN+rVV10 relaxation of a slab in our DFT code, 3 runs (10 to 22 atoms): 16 to 59 s each on 16 vCPUs (AMD EPYC, Intel Xeon).", "r²SCAN+rVV10 single point of a slab in our DFT code, 3 runs (10 to 22 atoms): 6 to 40 s each on 16 vCPUs (AMD EPYC, Intel Xeon)."]}